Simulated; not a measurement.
{"formula": "TbMgCo4", "space_group": "F-43m", "property": "surface energy and work function", "of": {"face": "(1 1 0)", "terminations": ["TbMgCo2, with 2 Co at 1.24 Å beneath it as cut", "2 Co, with TbMgCo2 at 1.24 Å beneath it as cut"]}, "method": {"name": "r²SCAN on a slab", "program": "our DFT code", "known_error": "In our r²SCAN tests on four faces of Fe and Ni, work functions were 0.25 to 1.0 eV too low, and Fe's mean surface energy matched measurement; other magnets' are untested."}, "notes": ["The slab was started in the crystal's magnetic order, and no other was tried at the face.", "The surface stress is rough: in our test on one face of a metal, it went from 0.8 to 1.9 N/m with the mesh and the thickness.", "The moments are sizes, for each element's outermost atoms, however deep those lie. Each is within a sphere whose radius is about 0.4 of its atom's shortest bond, so a change in that bond at the face changes the value by that alone.", "The cut breaks 20.1 Mg–Co (2.91 Å), 20.1 Tb–Co (2.91 Å), 17.2 Co–Co (2.48 Å) and 5.7 Tb–Mg (3.04 Å) bonds per nm², for the two new faces together.", "The slab's two sides differ, so its energy and stress are their means, and any pair of numbers is in the order of the terminations.", "The slab is bare and stoichiometric. A learned potential (PET-OMat) chose its cut and starting positions, from which r²SCAN relaxed it, with its middle held. A reconstruction may have been missed, and no other thickness was tried.", "The remaining notes are on the crystal's structure and ground state.", "Tb is calculated as trivalent, with its 4f electrons held in the core, so their moment and levels are left out. Its PAW file is pslibrary's, regenerated with an added f projector that was set by agreement with VASP.", "r²SCAN puts the magnetic metals Cr, Fe and Co too low in energy beside many of their compounds, so one that has been made can seem unstable, most of all where that element is among its competing phases.", "r²SCAN can give a metal moments that are too large, or that the real one lacks, and can choose the wrong order."], "values": {"mean_surface_energy_J_per_m2": 1.78, "work_function_eV": [3.34, 3.9], "mean_tensile_surface_stress_averaged_over_directions_N_per_m": 1.0, "outer_atoms_move_out_from_slab_middle_A": [{"Tb": 0.23, "Mg": -0.01, "Co": -0.23}, {"Co": -0.2}], "moment_within_spheres_of_topmost_atoms_μB": [{"Co": 1.71}, {"Co": 1.95}], "their_moment_within_spheres_in_the_crystal_μB": [{"Co": 1.71}, {"Co": 1.71}]}, "structure": {"cell": {"a": 7.016}, "sites": [["Tb", "4a", 0, 0, 0], ["Mg", "4c", 0.25, 0.25, 0.25], ["Co", "16e", 0.6252, 0.6252, 0.6252]], "relaxed_in": "r²SCAN", "starting_structure": "a calculated one from the Materials Project", "slab": {"atoms": 30, "thickness_A": 12.4, "surface_cell": {"a": 4.96, "b": 7.02, "gamma": 90.0}}}, "ground_state": {"method": "r²SCAN", "program": "our DFT code", "energy_above_hull_meV_per_atom": 24, "magnetic_order_without_4f_moments": "ferromagnetic"}, "notes_on_the_results": {"notes": ["Another cut of this face gives 1.7 J/m²."]}, "run_times": {"this_property": ["The learned potential PET-OMat, first guess at the structure, which DFT may not use (6 atoms): 8 s on 4 vCPUs (AMD EPYC).", "The learned potential PET-OMat, screening and relaxations of candidate slabs, 3 runs (at most 96 atoms): from 32 s (1 face) to 2.2 min (7 faces) on 16 vCPUs, summing to 3.4 min.", "Our DFT code, r²SCAN relaxation in a fixed cell (18 atoms, 64 k-points, spin-polarised, cell with vacuum, 4 steps): 1.8 min on 4 vCPUs (Intel Xeon 6975P-C).", "Our DFT code, r²SCAN relaxation in a fixed cell, 4 runs (spin-polarised, cell with vacuum, 5 steps): from 1.7 min (18 atoms, 64 k-points) to 4.3 min (30 atoms, 48 k-points) on 16 vCPUs, summing to 11 min.", "Our DFT code, r²SCAN relaxation in a fixed cell (30 atoms, 48 k-points, spin-polarised, cell with vacuum, 7 steps): 9 s on one H100 GPU.", "Our DFT code, r²SCAN single point, 4 runs (spin-polarised): from 85 s (18 atoms, 121 k-points, cell with vacuum) to 22 min (12 atoms, 1,216 k-points) on 4 vCPUs, summing to 31 min.", "Our DFT code, r²SCAN single point, 7 runs (spin-polarised): from 2.0 min (12 atoms, 1,232 k-points) to 6.8 min (36 atoms, 64 k-points, cell with vacuum) on 16 vCPUs, summing to 24 min.", "Together these used 12 vCPU-hours and 9 s of an H100.", "These runs were for 6 cuts of its faces together."]}}